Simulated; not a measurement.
{"formula": "CsRbAl2As2O7", "space_group": "Imm2", "property": "band gap", "method": {"name": "HSE06, without phonons or spin–orbit coupling, but for the values that name the coupling", "program": "dft", "known_error": "In our tests on crystals other than halides to which it gave 4 to 6 eV, HSE06 missed 14 measured band gaps by 0.4 eV on average, nearly always too narrow, and 28 edges of absorption by as much, either way."}, "notes": ["HSE06's band edges were sought on its k-mesh, at points where the ground state's bands lie at or near their edges, and where its own levels pointed to a narrower gap. So a place that symmetry doesn't fix is usually taken from those bands, and is only rough.", "Coordinates of k are in the reciprocal axes of the conventional cell."], "values": {"band_gap_eV": 4.92, "gap_type": "indirect", "valence_top_at": "zone-boundary point k = (0.5, 0, 0.5)", "conduction_bottom_at": "near k = (0, 0, 0.77)", "least_direct_gap_eV": 5.05, "least_direct_gap_at": "near k = (0, 0, 0.77)", "band_gap_with_spin_orbit_eV": 4.92}, "structure": {"cell": {"a": 5.498, "b": 9.81, "c": 8.817}, "sites": [["Cs", "2a", 0, 0, 0], ["Rb", "2b", 0, 0.5, 0.1487], ["Al", "4d", 0, 0.3361, 0.741], ["As", "4d", 0, 0.204, 0.4153], ["O", "2b", 0, 0.5, 0.8128], ["O", "4d", 0, 0.3428, 0.5409], ["O", "8e", 0.2424, 0.2598, 0.2981]], "relaxed_in": "r²SCAN", "starting_structure": "a calculated one from the Open Quantum Materials Database"}, "ground_state": {"method": "r²SCAN", "program": "dft", "energy_above_hull_meV_per_atom": 9, "band_gap_eV": 4.13, "magnetic_order": "none"}, "notes_on_the_results": {"notes": ["Spin–orbit coupling doesn't change the gap in r²SCAN on this structure, and so is taken not to change HSE06's."]}, "run_times": {"this_property": ["HSE06 single point with band energies (13 atoms, 32 k-points, bands at 1 k-point): 14 s on 16 vCPUs (Intel Xeon).", "r²SCAN+SOC single point with band energies (13 atoms, 45 k-points, with a search for the band edges over many further k-points): 44 s on 16 vCPUs (Intel Xeon).", "Together these used 15 vCPU-minutes.", "Of these, the runs added for a study of the band edges with spin–orbit coupling (methods run: r²SCAN+SOC) used 12 vCPU-minutes.", "A calculation may also rest on runs that weren't added for it."]}}